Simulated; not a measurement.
{"formula": "BaMgNiF6", "space_group": "P-31c", "property": "magnetic ordering temperature, exchange couplings and magnons", "method": {"name": "r²SCAN+U (U = 2.4 eV on Ni) fit to collinear orders' energies, with a classical Monte Carlo", "program": "The DFT code and UppASD 6.0.2", "known_error": "On oxides and fluorides with a U it was mostly too low, and came within a quarter of the measured ordering temperature for 7 of 9 in our first test but only 1 of 11 in a second, where it gave 0.1 to 2 times the measured one, and it was far too high for a ferromagnetic iodide."}, "notes": ["These values belong to the calculated collinear order, which may well not be the real one, and another order would have others.", "The couplings are from the energies of collinear orders, with the relaxed crystal held. 10 runs were made, in cells of up to 36 atoms. The k-meshes have 15 to 48 points.", "The model leaves out anisotropy, which can hold a collinear order against a small gain.", "The Curie–Weiss temperature is much rougher than an ordering temperature, and can have the wrong sign where couplings compete.", "A coupling's neighbours are the number of such pairs that an atom of its first site has, on average.", "With the same couplings, quantum spins S would have mean-field and Curie–Weiss temperatures (S + 1)/S times as large as these classical ones.", "With a U the couplings and magnons may still be too strong. Classical spins order too low, which can hide that in the temperature.", "The remaining notes are on the crystal's structure and ground state.", "In our tests on five chlorides and bromides, the gap in r²SCAN with a U was up to 1.5 eV too narrow. We have tested no fluoride, whose gap may be several eV too narrow.", "r²SCAN+U can choose the wrong magnetic order, or give one to a crystal that really has none."], "caution": "Some of these results are doubtful; see the notes after them.", "structure": {"cell": {"a": 5.296, "c": 11.162}, "sites": [["Ba", "2b", 0, 0, 0], ["Mg", "2c", "1/3", "2/3", 0.25], ["Ni", "2d", "2/3", "1/3", 0.25], ["F", "12i", 0.0032, 0.3791, 0.1502]], "relaxed_in": "r²SCAN+U (U = 2.4 eV on Ni)", "starting_structure": "a calculated one from the Alexandria database"}, "values": {"curie_temperature_K": null, "mean_field_temperature_K": null, "curie_weiss_temperature_K": -0.55, "model_keeps_the_order": false, "magnon_bandwidth_meV": null, "mean_spins_with_what_they_induce_μB": {"Ni": 2.0}, "chief_couplings": [{"pair": "Ni–Ni", "distance_Å": 5.3, "neighbours": 6, "J_meV": -0.02}, {"pair": "Ni–Ni", "distance_Å": 6.36, "neighbours": 6, "J_meV": 0.0}, {"pair": "Ni–Ni", "distance_Å": 8.28, "neighbours": 6, "J_meV": 0.0}]}, "ground_state": {"method": "r²SCAN+U", "program": "dft", "energy_above_hull_meV_per_atom": 28, "magnetic_order": "ferromagnetic", "kind_of_order_is_decided_in_this_method": false}, "notes_on_the_results": {"notes": ["They are fitted to E = −Σ J e·e over pairs of unit vectors, so a positive J favours parallel spins. There are 3 couplings, out to 8.3 Å, which take in those of longer bonds. The fit misses the energies by 0.00 meV per spin, where those energies span 0.10 meV per spin. One of the orders lies 0.10 meV per spin below the calculated order.", "All of one atom's couplings add up to: Ni −0.14 meV.", "Cooled in UppASD, the model ends in another collinear order, 0.10 meV per spin below this order. In that state the Ni–Ni pairs at 5.30 Å that are parallel in this order have a mean cosine of −0.33, and the Ni–Ni pairs at 8.28 Å that are parallel in this order have a mean cosine of −1.00.", "In a classical Monte Carlo (UppASD) the cooled state orders at 0.11 K, against 0.25 K in mean field. Since that state isn't the collinear order that was calculated, neither of its temperatures is given as a value. In one direction its order has next to no stiffness, since its layers or chains are hardly coupled or since couplings cancel, and a lone layer or chain of such spins never quite orders. So the Monte Carlo's figure is only an estimate: the temperature at which the order spreads across the finite sample that was simulated, or across one of its layers. Whether and where the real crystal orders would depend on its anisotropy and on quantum fluctuations, which are left out.", "The remaining notes are on the crystal's structure and ground state.", "The magnetic order is undecided, since the lowest states are too close to rank with confidence."]}, "run_times": {"this_property": ["r²SCAN+U single point, 2 runs (18 atoms, 48 k-points, spin-polarised): 10 to 22 s each on 4 vCPUs (AMD EPYC).", "r²SCAN+U single point, 8 runs (36 atoms, spin-polarised): from 9 s (25 k-points) to 29 s (20 k-points) on 16 vCPUs (AMD EPYC), summing to 1.9 min.", "UppASD, classical Heisenberg Monte Carlo temperature scan with the model's ground state (2 spins and 18 couplings per cell, supercells of some thousands of spins): 27 s on 16 vCPUs (Intel Xeon).", "Together these used 40 vCPU-minutes."]}}